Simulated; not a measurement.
{"formula": "FeSn(BO3)2", "space_group": "P-1", "property": "magnetic ordering temperature, exchange couplings and magnons", "method": {"name": "r²SCAN+U (U = 2.5 eV on Fe) fit to collinear orders' energies, with a classical Monte Carlo", "program": "The DFT code and UppASD 6.0.2", "known_error": "On oxides and fluorides with a U it was mostly too low, and came within a quarter of the measured ordering temperature for 7 of 9 in our first test but only 1 of 11 in a second, where it gave 0.1 to 2 times the measured one, and it was far too high for a ferromagnetic iodide."}, "notes": ["The couplings are from the energies of collinear orders, with the relaxed crystal held. 17 runs were made, in cells of up to 40 atoms. The k-meshes have 24 to 48 points.", "The magnons are from linear spin-wave theory without anisotropy.", "The Curie–Weiss temperature is much rougher than an ordering temperature, and can have the wrong sign where couplings compete.", "A coupling's neighbours are the number of such pairs that an atom of its first site has, on average.", "With the same couplings, quantum spins S would have mean-field and Curie–Weiss temperatures (S + 1)/S times as large as these classical ones.", "With a U the couplings and magnons may still be too strong. Classical spins order too low, which can hide that in the temperature.", "The values leave out spin–orbit coupling.", "The remaining notes are on the crystal's structure and ground state.", "The crystal's structure is within 0.1 Å of space group R-3.", "In our tests on oxides, the gap in r²SCAN with a U missed measured ones by 0.5 eV on average, and was about as often too wide as too narrow.", "r²SCAN+U can choose the wrong magnetic order, or give one to a crystal that really has none.", "With a U, an order of the d orbitals can distort a crystal far more than it really does."], "values": {"neel_temperature_K": 2.9, "mean_field_temperature_K": 3.9, "curie_weiss_temperature_K": -2.4, "model_keeps_the_order": true, "magnon_bandwidth_meV": 0.6, "fastest_magnon_speed_km_per_s": 0.25, "slowest_magnon_speed_km_per_s": 0.16, "mean_spins_with_what_they_induce_μB": {"Fe": 4.0}, "chief_couplings": [{"pair": "Fe–Fe", "distance_Å": 4.73, "neighbours": 2, "spins": "parallel", "J_meV": 0.08}, {"pair": "Fe–Fe", "distance_Å": 4.75, "neighbours": 2, "spins": "opposed", "J_meV": -0.2}, {"pair": "Fe–Fe", "distance_Å": 4.75, "neighbours": 2, "spins": "opposed", "J_meV": -0.08}, {"pair": "Fe–Fe", "distance_Å": 5.75, "neighbours": 2, "spins": "opposed", "J_meV": -0.1}, {"pair": "Fe–Fe", "distance_Å": 5.75, "neighbours": 2, "spins": "opposed", "J_meV": -0.03}, {"pair": "Fe–Fe", "distance_Å": 5.75, "neighbours": 2, "spins": "parallel", "J_meV": 0.02}]}, "structure": {"cell": {"a": 4.731, "b": 4.749, "c": 5.739, "alpha": 90.47, "beta": 113.99, "gamma": 119.7}, "sites": [["Fe", "1a", 0, 0, 0], ["Sn", "1g", 0, 0.5, 0.5], ["B", "2i", 0.4921, 0.2462, 0.7396], ["O", "2i", 0.2072, 0.9544, 0.742], ["O", "2i", 0.2133, 0.7464, 0.2599], ["O", "2i", 0.4835, 0.5314, 0.7401]], "relaxed_in": "r²SCAN+U (U = 2.5 eV on Fe)", "starting_structure": "a calculated one, made by putting other elements into a structure from the Materials Project or the Crystallography Open Database and relaxing it with the learned potential PET-OMat"}, "ground_state": {"method": "r²SCAN+U", "program": "dft", "energy_above_hull_meV_per_atom": 0, "magnetic_order": "antiferromagnetic"}, "notes_on_the_results": {"notes": ["They are fitted to E = −Σ J e·e over pairs of unit vectors, so a positive J favours parallel spins. There are 7 couplings, out to 7.4 Å, which take in those of longer bonds. Of the couplings, 1 is too small to tell from none, and taken as none. The fit misses the energies by 0.01 meV per spin, where those energies span 0.82 meV per spin.", "All of one atom's couplings add up to: Fe +1.01 meV. In such a sum each counts as positive where it favours this order. In the model, parallel spins lie 0.81 meV per spin above this order, with the structure held.", "In the model this order is stable against every small turn, so no spiral, canting or other order lies lower.", "The remaining notes are on the crystal's structure and ground state.", "The crystal's relaxation began in space group R-3 with 10 atoms in the primitive cell, and didn't keep that symmetry."]}, "run_times": {"this_property": ["r²SCAN+U single point, 17 runs (spin-polarised): from 11 s (20 atoms, 48 k-points) to 28 s (40 atoms, 24 k-points) on 16 vCPUs (AMD EPYC), summing to 5.1 min.", "UppASD, classical Heisenberg Monte Carlo temperature scan with the model's ground state and spin waves (2 spins and 12 couplings per cell, supercells of some thousands of spins): 18 s on 16 vCPUs (AMD EPYC).", "Together these used 86 vCPU-minutes."]}}